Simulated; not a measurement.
{"formula": "PtSnTe", "space_group": "Pca2_1", "property": "Bader charges", "method": {"name": "r²SCAN, with Bader's analysis of the density", "program": "our DFT code", "known_error": "In our tests on over 100 crystals, our DFT code's and VASP's mean charges of an element differed by 0.01 e in the median, and by about 0.3 e at most, in perchlorates, where our DFT code's match a calculation with all the electrons."}, "notes": ["A Bader charge is not an oxidation state: in a salt it's usually smaller, and in an alloy it also counts how the atoms share the space.", "Our own script averages the atoms' charges, and gives any maximum of the density on a bond between two like atoms of a non-metal or metalloid to those atoms.", "The values leave out spin–orbit coupling."], "caution": "The crystal's structure or ground state is in some doubt; see the notes after the results.", "structure": {"cell": {"a": 6.542, "b": 6.567, "c": 6.528}, "sites": [["Pt", "4a", 0.0043, 0.2452, 0], ["Sn", "4a", 0.1286, 0.1189, 0.37], ["Te", "4a", 0.1247, 0.6287, 0.1229]], "relaxed_in": "r²SCAN", "starting_structure": "a calculated one from the Materials Cloud three-dimensional crystals database, as copied in the data set Massive Atomic Diversity"}, "values": {"mean_charges_e": {"Pt": -0.82, "Sn": 0.86, "Te": -0.04}, "mean_basin_volumes_Å3": {"Pt": 23.2, "Sn": 20.3, "Te": 26.6}}, "ground_state": {"method": "r²SCAN", "program": "our DFT code", "energy_above_hull_meV_per_atom": 0, "magnetic_order": "none"}, "notes_on_the_results": {"notes": ["The remaining notes are on the crystal's structure and ground state.", "Without spin–orbit coupling, a narrow gap in r²SCAN of a compound of Sb, Te, Hg or Tl can be too wide as well as too narrow."]}, "run_times": {"this_property": ["Our DFT code, r²SCAN single point with Bader charges (12 atoms, 128 k-points): 39 s on 4 vCPUs (AMD EPYC)."]}}